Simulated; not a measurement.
{"property": "capture of carriers at a defect's level", "host": "4H-SiC", "formula": "SiC", "space_group": "P6_3mc", "defect": "Zn on a site of Si", "symbol": "Zn_Si", "level": "(-1/-2)", "lies_on": "the hexagonal site of Si", "series": ["Capture at the levels of Zn_Si in 4H-SiC", "Capture at the (-1/-2) level of Zn_Si in 4H-SiC, alone and with a neighbouring defect", "Capture at the (-1/-2) level of defects on a site of Si in 4H-SiC", "Capture at the (-1/-2) level of Zn on a group-IV site, in several hosts"], "method": "Every value is calculated by DFT, and not measured, in our plane-wave PAW DFT code. Each is under its method's name: the screened hybrid HSE06; DD-r²SCAN, which is r²SCAN with a share of 1/ε∞ = 0.151 of unscreened exact exchange; the middle-range hybrid HISS; or plain r²SCAN, whose gap is too narrow. The cell has 160 sites, on r²SCAN's lattice, with a shifted 2×2×2 k-mesh and smooth cutoffs centred on 390 eV (HSE06, DD-r²SCAN, HISS and r²SCAN). Each charge's start came from a search of many sites, shapes and spins in r²SCAN and HSE06. HSE06 relaxed those starts. To find two states that a downhill path joins, one charge's structure is then given the other charge and relaxed. Each method relaxed both states at those spins, and followed each along the line through the minima, with closed shells kept unpolarised. Lower electronic states were searched for at both minima's structures, and not at the other points. The points take a looser SCF tolerance than the default, which moved a test's energy by under 0.2 meV. Where the carrier leaves its orbital on the defect, the difference of the two curves is extended as a straight line. Levels have Kumagai and Oba's correction (Phys. Rev. B 89, 195205), and count from that method's own band edges. The ions beyond the cell are added, as a second vibration that a point charge displaces, to the relaxation energies, Huang–Rhys factors, light, barriers and cross-sections. Cross-sections follow Alkauskas, Yan and Van de Walle (Phys. Rev. B 90, 075202), on each method's anharmonic curves. All take HSE06's electron–phonon coupling with the bands within 26 meV of the edge, uncorrected for the cell's charge, and a point charge's Sommerfeld factor at HSE06's harmonic mean mass. That analysis is by our own code. There is no spin–orbit coupling, dispersion term, vibrational entropy or narrowing of the gap by vibrations.", "lab_check": {"result": "This kind missed most of the marks that were set before it was compared with measurements. Only its levels passed. The figures are HSE06's, mostly for Si, Ge and GaN, and no gate oxide or silicon nitride was checked.", "levels": "Passed in HSE06 and DD-r²SCAN, and missed in the other two. 55 of 57 were found, and missed by 0.13 eV on average (10% of the gap), and by up to 0.67. DD-r²SCAN's missed by 0.13, HISS's by 0.18 and r²SCAN's by 0.28. Differences within a host missed by 0.14 eV, which is 90% of their mean size, though those over 0.2 eV had the right sign in 93% of pairs. The only three in oxides (Ga₂O₃ and ZnO) were all about 0.4 eV too shallow (34 to 71% of their depth). HSE06's gaps of GaN and AlN are 8% too narrow, and the other hybrids' 5 to 16% too wide. Oxides' gaps may be further off.", "relaxation_energies": "Missed. 20 were too large by 0.17 eV on average (53% of the measured mean), as an offset and not a factor, and the other hybrids' were larger still. In GaN about 0.07 eV of that comes from how the measured ones are defined. Changes within a host were good to 28%, and those over 0.1 eV had the right sign in 96% of pairs. Ten phonon energies were 37% too low, largely as they leave out the ions beyond the cell.", "light": "Missed. All 16 energies were too low, by 0.45 eV on average (17%; DD-r²SCAN's missed by 12% and HISS's by 11%) and by up to 1.3 in ZnO, though changes over 0.2 eV within a host all had the right sign. Ten widths in GaN were within 11% on average, but their order was unreliable.", "cross_sections": "Missed badly. 30 of 44 got a value. The 16 that release under three times their relaxation energy were off by a median factor of 10, and by up to 10⁵. The other 14 were off by a median factor of about 6,000, and by up to 10¹⁰ or more, nearly all too low, as were all 7 at attractive centres.", "barriers": "Missed. The cross-sections' own had a value for only 11, which missed by 0.02 eV on average, or as much as their size. Of the 16 classical barriers on the curves, 8 were under 0.1 eV, and the rest were 0.12 to 2.3 eV. So a high barrier or a small cross-section here doesn't show that the real capture is slow."}, "known_error": "A random sample, of 69 levels of 25 defects, was repeated in HSE06 in a cell about twice as large, at one k-point. In gaps over 2 eV the levels moved by 0.3% of the gap on average, the relaxation energies by 1.5% of their mean and the barriers by 5% of theirs. In narrower gaps those were 1.3%, 7% and 27%, the last mostly in a few cases. Cross-sections typically moved under twofold, but at worst by over 10⁵ (in Ge). By the later, fuller set of those repeats, about one in nine distances between the minima, and one in seven Huang–Rhys factors, moved by 10% or more. Searching 26 crossings in all coordinates changed their barriers by about 20% of their mean, and lowered 5 by over 0.1 eV. In a small cell, VASP's HSE06 repeated 172 sums of the two relaxation energies to 0.3% of their mean in the wider gaps, and to 0.5% in the narrower. In one more it ended in another electronic state, and was 55% higher. A barrier that rests on an extended curve is rough. Searching 47 defects again, with three times the random moves, found a state that was over 0.1 eV lower at 5 of their 154 stable charges (3%), all in oxides.", "definitions": "Q is the mass-weighted distance along the straight line from the higher charge's minimum (x = 0) to the lower's (x = 1). A charge's relaxation energy is its energy at the other's structure above its own minimum. Its phonon energy is from the cell's curvature along Q about that minimum, and its Huang–Rhys factor counts the phonons in its relaxation. A barrier on the curves is the least classical energy at which the two states meet, with the carrier at its band's edge. Tunnelling or a crossing off the line can make a real activation energy far lower, and a repulsive centre's field adds to it. Marcus's is (released − λ)²/4λ, for the mean relaxation energy λ, where the two are within twofold. A capture is inverted if it releases more than the final charge's relaxation energy. Light's energies are vertical ones, between the level and that band's edge. They're given where they lie in the gap and both charges keep the carrier on the defect, and don't show that it glows. A width is at half height, for a Gaussian. It takes one vibration along the line for all those in the cell, and so is narrower than they would give wherever soft and stiff ones both take part. A cross-section is for direct capture by many phonons alone, into one final structure, and is the coefficient over √(3kT/m), with the density-of-states mass. It leaves out capture through excited or hydrogen-like states, other vibrations, Auger capture and light, so a real one can be far larger. The carrier is taken to be in its band, though many oxides trap holes by themselves. A host's atom between the sites, with an empty site beside it, has sometimes just swung aside by about 1 Å, with its bonds whole. A small v is a vacancy.", "band_gap_eV": {"HSE06": 3.14, "DD-r²SCAN": 3.5, "HISS": 3.68, "r²SCAN": 2.61}, "level_above_valence_band_eV": {"HSE06": 1.25, "DD-r²SCAN": 1.42, "HISS": 1.52, "r²SCAN": 0.98}, "distance_between_the_minima_u½Å": {"HSE06": 1.0, "DD-r²SCAN": 1.04, "HISS": 1.24, "r²SCAN": 0.81}, "longest_move_of_an_atom_Å": {"HSE06": 0.09, "DD-r²SCAN": 0.1, "HISS": 0.12, "r²SCAN": 0.07}, "part_of_each_relaxation_energy_from_ions_beyond_the_cell_eV": 0.09, "states": [{"charge": -1, "net_spin_μB": 1, "structure_in_HSE06": "One Zn lies on a 4-fold site of Si, with 4 C at 2.00 to 2.18 Å.", "relaxation_energy_eV": {"HSE06": 0.34, "DD-r²SCAN": 0.35, "HISS": 0.44, "r²SCAN": 0.22}, "phonon_energy_meV": {"HSE06": 45, "DD-r²SCAN": 45, "HISS": 43, "r²SCAN": 46}, "Huang_Rhys_factor": {"HSE06": 6.2, "DD-r²SCAN": 6.6, "HISS": 8.8, "r²SCAN": 3.7}}, {"charge": -2, "net_spin_μB": 0, "structure_in_HSE06": "One Zn lies on a 4-fold site of Si, with 4 C at 2.04 Å.", "relaxation_energy_eV": {"HSE06": 0.41, "DD-r²SCAN": 0.43, "HISS": 0.53, "r²SCAN": 0.31}, "phonon_energy_meV": {"HSE06": 53, "DD-r²SCAN": 53, "HISS": 52, "r²SCAN": 55}, "Huang_Rhys_factor": {"HSE06": 6.7, "DD-r²SCAN": 7.2, "HISS": 9.3, "r²SCAN": 4.8}}], "electron_capture": {"reaction": "Zn_Si(-1) + e⁻ → Zn_Si(-2)", "centre": "repulsive", "energy_released_eV": {"HSE06": 1.89, "DD-r²SCAN": 2.09, "HISS": 2.16, "r²SCAN": 1.62}, "Marcus's_barrier_eV": {"HSE06": 1.56, "DD-r²SCAN": 1.83, "HISS": 1.44, "r²SCAN": 1.71}, "emitted_light_eV": {"HSE06": 1.49, "DD-r²SCAN": 1.66, "HISS": 1.63, "r²SCAN": 1.31}, "its_width_at_0_K_eV": {"HSE06": 0.39, "DD-r²SCAN": 0.4, "HISS": 0.43, "r²SCAN": 0.37}, "absorbed_light_that_frees_the_carrier_eV": {"HSE06": 2.23, "DD-r²SCAN": 2.44, "HISS": 2.6, "r²SCAN": 1.85}, "doubts_on_the_cross_section": "In HSE06 the capture releases over three times its relaxation energy, where one vibration gives far too little, and other routes usually take over.", "direct_multiphonon_cross_section_at_300_K_cm²": {"HSE06": "under 1e-24", "DD-r²SCAN": "under 1e-24", "HISS": "under 1e-24", "r²SCAN": "under 1e-24"}, "in_HSE06": {"coupling_eV_per_u½Å": 0.0059, "coupling_taken_at": "Zn_Si(-2)", "Sommerfeld_factor_at_300_K": 0.014}}, "hole_capture": {"reaction": "Zn_Si(-2) + h⁺ → Zn_Si(-1)", "centre": "attractive", "energy_released_eV": {"HSE06": 1.25, "DD-r²SCAN": 1.42, "HISS": 1.52, "r²SCAN": 0.98}, "barrier_rests_on_an_extended_curve_in": "HSE06, DD-r²SCAN, HISS and r²SCAN", "Marcus's_barrier_eV": {"HSE06": 0.52, "DD-r²SCAN": 0.67, "HISS": 0.56, "r²SCAN": 0.48}, "emitted_light_eV": {"HSE06": 0.91, "DD-r²SCAN": 1.06, "HISS": 1.08, "r²SCAN": 0.76}, "its_width_at_0_K_eV": {"HSE06": 0.33, "DD-r²SCAN": 0.34, "HISS": 0.37, "r²SCAN": 0.27}, "absorbed_light_that_frees_the_carrier_eV": {"HSE06": 1.65, "DD-r²SCAN": 1.85, "HISS": 2.05, "r²SCAN": 1.3}, "doubts_on_the_cross_section": "In HSE06 the capture releases over three times its relaxation energy, where one vibration gives far too little, and other routes usually take over. An attractive centre often captures much faster through its hydrogen-like states.", "direct_multiphonon_cross_section_at_300_K_cm²": {"HSE06": 7e-17, "DD-r²SCAN": 7.1e-18, "HISS": 1.5e-17, "r²SCAN": 1.1e-16}, "its_range_among_the_hybrids_in_decades": 1.0, "in_HSE06": {"coupling_eV_per_u½Å": 0.086, "coupling_taken_at": "Zn_Si(-1)", "Sommerfeld_factor_at_300_K": 27.0, "coefficient_at_300_K_cm³_per_s": 6.4e-10, "cross_section_cm²": {"150 K": 8.6e-17, "450 K": 9.6e-17}, "its_activation_energy_near_300_K_eV": 0.01}}, "agreement_between_methods": {"the_level_lies": {"in the gap's lower half": "HSE06, DD-r²SCAN, HISS and r²SCAN"}, "the_lower_barrier_on_the_curves_is": {"the hole's": "HSE06, DD-r²SCAN and HISS", "the electron's": "r²SCAN"}, "the_electron's_capture_is": {"inverted": "HSE06, DD-r²SCAN, HISS and r²SCAN"}, "the_hole's_capture_is": {"inverted": "HSE06, DD-r²SCAN, HISS and r²SCAN"}, "range_of_λ_among_the_hybrids_as_percent_of_its_mean": 28}, "atoms_in_HSE06": {"orbital_that_takes_the_carrier": "By Löwdin's projections at x = 0.5 and one k-point, which can make like atoms differ, it has 45% on C4 (mostly p), 6% on C2 (mostly p), 6% on Zn1 (mostly p) and 6% on C1 (mostly p), and 6% on the half of the atoms that is furthest from the defect.", "bonds_and_near_distances_that_change_most_Å_from_-1_to_-2": ["C4–Zn1 2.182 → 2.036", "Si1–C4 1.854 → 1.816", "Si2–C4 1.855 → 1.816", "Si3–C4 1.858 → 1.820", "C3–Zn1 2.008 → 2.044", "C1–Zn1 2.005 → 2.039"], "columns": "atom | place at x = 0, in Å from the defect's middle | move to x = 1, in Å | moments at x = 0 and 1, in μB | Bader charges likewise", "nearest_atoms": ["Zn1 | 0.00 0.00 0.00 | 0.00 0.09 -0.03 | 0.10 0.00 | 0.86 0.86", "C1 | -1.67 -0.85 -0.72 | 0.00 -0.02 0.01 | 0.04 0.00 | -2.65 -2.71", "C2 | 1.67 -0.85 -0.72 | 0.00 -0.02 0.01 | 0.04 0.00 | -2.65 -2.71", "C3 | 0.00 0.10 2.00 | 0.00 -0.02 0.01 | 0.03 0.00 | -2.66 -2.70", "C4 | 0.00 2.05 -0.74 | 0.00 -0.05 0.02 | 0.40 0.00 | -2.33 -2.71", "Si1 | -1.56 2.75 -0.02 | 0.05 0.00 -0.03 | 0.04 0.00 | 2.86 2.87", "Si2 | 1.56 2.76 -0.02 | -0.04 0.00 -0.03 | 0.03 0.00 | 2.86 2.86", "Si3 | 0.00 1.86 -2.59 | 0.00 0.02 0.05 | 0.03 0.00 | 2.87 2.87", "C5 | -1.54 4.54 -0.67 | -0.01 0.01 0.00 | 0.04 0.00 | -2.84 -2.88"]}, "curves_in_HSE06": {"columns": "x | Q in u½Å | the cell's energy in eV above its own minimum, of Zn_Si(-1) | of Zn_Si(-2). Brackets mark a point that the curve leaves out, as one charge's electrons are changing their state there or before it, and a dash one that wasn't obtained.", "points": ["-3.33 | -3.33 | 2.590 | 4.931", "-2.42 | -2.42 | 1.393 | 3.236", "-1.57 | -1.57 | 0.595 | 1.915", "-0.75 | -0.75 | 0.138 | 0.931", "0.00 | 0.00 | 0.000 | 0.316", "0.25 | 0.25 | 0.016 | 0.181", "0.50 | 0.50 | 0.062 | 0.082", "0.75 | 0.75 | 0.140 | 0.021", "1.00 | 1.00 | 0.247 | 0.000", "1.65 | 1.65 | (0.444) | 0.150", "2.29 | 2.29 | – | 0.620", "2.90 | 2.90 | – | 1.425", "3.51 | 3.51 | – | 2.633"]}, "host_crystal": {"primitive_cell_Å": ["3.0779 0.0000 0.0000", "-1.5390 2.6655 0.0000", "0.0000 0.0000 10.0772"], "supercell_matrix": [[0, 4, 0], [2, -1, -1], [-5, -2, 0]], "nearest_image_Å": 12.3, "means_over_directions_in_r²SCAN": {"optical_permittivity": 6.64, "static_permittivity": 10.0, "mean_longitudinal_optical_phonon_meV": 121}, "masses_of_one_band_and_valley_in_HSE06": {"electron": {"density_of_states": 0.35, "harmonic_mean": 0.34}, "hole": {"density_of_states": 1.6, "harmonic_mean": 0.68}}}, "run_times": ["HSE06 relaxation and search for lower electronic states in our DFT code, 2 runs (160 atoms): 253 to 460 s each on 32 vCPUs (AMD EPYC, Intel Xeon).", "HSE06 relaxation and search for lower electronic states in our DFT code (160 atoms): 20 s on one H100.", "HSE06 in our DFT code: both charges' relaxations, the points of both curves, and the searches for lower electronic states (160 atoms): 165 s on one H100.", "HSE06 relaxation of the perfect supercell, and band edges in the primitive cell, in our DFT code (160 atoms): 12 s on one H200.", "HSE06 electron–phonon couplings with the band edges in our DFT code (160 atoms): 114 s on one H100.", "DD-r²SCAN in our DFT code: both charges' relaxations, the points of both curves, and the searches for lower electronic states (160 atoms): 217 s on one H100.", "DD-r²SCAN relaxation of the perfect supercell, and band edges in the primitive cell, in our DFT code (160 atoms): 15 s on one H100.", "HISS in our DFT code: both charges' relaxations, the points of both curves, and the searches for lower electronic states (160 atoms): 196 s on one H100.", "HISS relaxation of the perfect supercell, and band edges in the primitive cell, in our DFT code (160 atoms): 33 s on one H200.", "r²SCAN in our DFT code: both charges' relaxations, the points of both curves, and the searches for lower electronic states (160 atoms): 779 s on 32 vCPUs (AMD EPYC 9755).", "r²SCAN relaxation of the perfect supercell, and band edges in the primitive cell, in our DFT code (160 atoms): 17 s on 32 vCPUs (AMD EPYC)."]}